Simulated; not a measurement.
{"formula": "CaAu2Sn2", "space_group": "P4/nmm", "property": "Bader charges", "method": {"name": "r²SCAN, with Bader's analysis of the density", "program": "our DFT code", "known_error": "In our tests on over 100 crystals, our DFT code's and VASP's mean charges of an element differed by 0.01 e in the median, and by about 0.3 e at most, in perchlorates, where our DFT code's match a calculation with all the electrons."}, "notes": ["Sites are numbered by element in the order of the structure's list, and are given only where an element's atoms differ by 0.05 e or more.", "A Bader charge is not an oxidation state: in a salt it's usually smaller, and in an alloy it also counts how the atoms share the space.", "Our own script averages the atoms' charges, and gives any maximum of the density on a bond between two like atoms of a non-metal or metalloid to those atoms.", "Electrons between the atoms, as in an electride, count as an atom's unless the density has a maximum there.", "The values leave out spin–orbit coupling."], "values": {"mean_charges_e": {"Ca": 1.47, "Au": -1.04, "Sn": 0.3}, "charges_of_unlike_sites_e": {"Au1": -0.88, "Au2": -1.2, "Sn1": 0.33, "Sn2": 0.28}, "mean_basin_volumes_Å3": {"Ca": 15.9, "Au": 28.4, "Sn": 24.3}}, "structure": {"origin_choice": 2, "cell": {"a": 4.587, "c": 11.525}, "sites": [["Ca", "2c", 0.25, 0.25, 0.2322], ["Au", "2a", 0.75, 0.25, 0], ["Au", "2c", 0.25, 0.25, 0.6404], ["Sn", "2b", 0.75, 0.25, 0.5], ["Sn", "2c", 0.25, 0.25, 0.8687]], "relaxed_in": "r²SCAN", "starting_structure": "a calculated one from the Open Quantum Materials Database"}, "ground_state": {"method": "r²SCAN", "program": "our DFT code", "energy_above_hull_meV_per_atom": 38, "magnetic_order": "none"}, "run_times": {"this_property": ["Our DFT code, r²SCAN single point with Bader charges (10 atoms, 384 k-points): 40 s on 4 vCPUs (Intel Xeon)."]}}